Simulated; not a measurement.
{"formula": "CsHg2Np3Cl12", "space_group": "C2/m", "property": "electric field gradients and quadrupole couplings", "method": {"name": "r²SCAN+U (U = 1 eV on Np)", "program": "dft", "known_error": "These runs use the DFT code's usual PAW data, as the ground state did."}, "notes": ["The gradients are for atoms at rest. Vzz is the tensor's principal value of largest size. A coupling is the size of eQVzz/h, for the isotope's tabulated quadrupole moment Q (Stone, IAEA, INDC(NDS)-0833, 2021). A site's number counts its element's sites in the structure's order.", "Spin–orbit coupling is left out, which can move the gradients at and beside Hg and Np. In our tests it moved some heavy elements' by next to nothing, and Bi's in Bi₂Se₃ by over half.", "We haven't compared a gradient at Hg with measurement, so the known error doesn't cover it.", "The gradients are those of the magnetic state, whose order, uneven filling of the orbitals or slight distortion can give a site a gradient or an asymmetry that the structure's symmetry forbids. Where it makes a site's atoms differ, the largest is given. An NQR line leaves out the hyperfine field of that order, which would split it.", "The remaining notes are on the crystal's structure and ground state.", "The ground state's moments on neptunium are the spins alone, without the orbital moments that spin–orbit coupling brings. The real moments on neptunium, and their order, may be quite different, or they may vanish.", "r²SCAN+U can choose the wrong magnetic order, or give one to a crystal that really has none.", "With a U, an order of the f orbitals can distort a crystal far more than it really does."], "caution": "The crystal's structure or ground state is in some doubt; see the notes after the results.", "values": {"sites": {"Cs": {"Vzz_1e21_V_per_m2": 3.5, "asymmetry": 0.05, "isotope": "133Cs", "quadrupole_coupling_size_MHz": 0.29, "highest_NQR_line_MHz": 0.062}, "Hg": {"Vzz_1e21_V_per_m2": -12.3, "asymmetry": 0.29, "Vzz_axis": "towards a neighbouring Hg", "isotope": "201Hg", "quadrupole_coupling_size_MHz": 115, "highest_NQR_line_MHz": 58.2}, "Np1": {"Vzz_1e21_V_per_m2": null}, "Np2": {"Vzz_1e21_V_per_m2": null}, "Cl1": {"Vzz_1e21_V_per_m2": 5.09, "asymmetry": 0.36, "isotope": "35Cl", "quadrupole_coupling_size_MHz": 10.1, "highest_NQR_line_MHz": 5.13}, "Cl2": {"Vzz_1e21_V_per_m2": 5.57, "asymmetry": 0.67, "isotope": "35Cl", "quadrupole_coupling_size_MHz": 11.0, "highest_NQR_line_MHz": 5.9}, "Cl3": {"Vzz_1e21_V_per_m2": 7.03, "asymmetry": 0.49, "isotope": "35Cl", "quadrupole_coupling_size_MHz": 13.9, "highest_NQR_line_MHz": 7.22}, "Cl4": {"Vzz_1e21_V_per_m2": 4.36, "asymmetry": 0.68, "isotope": "35Cl", "quadrupole_coupling_size_MHz": 8.61, "highest_NQR_line_MHz": 4.62}}}, "structure": {"cell": {"a": 14.719, "b": 10.392, "c": 8.803, "beta": 113.06}, "sites": [["Cs", "2a", 0, 0, 0], ["Hg", "4i", 0.4422, 0, 0.6063], ["Np", "2c", 0, 0, 0.5], ["Np", "4e", 0.25, 0.25, 0], ["Cl", "4i", 0.1528, 0, 0.4378], ["Cl", "4i", 0.2627, 0, 0.1134], ["Cl", "8j", 0.0766, 0.1843, 0.7284], ["Cl", "8j", 0.1396, 0.3049, 0.1636]], "relaxed_in": "r²SCAN+U (U = 1 eV on Np)", "starting_structure": "a calculated one from the Alexandria database"}, "ground_state": {"method": "r²SCAN+U", "program": "dft", "energy_above_hull_meV_per_atom": 190, "magnetic_order": "ferromagnetic", "kind_of_order_is_decided_in_this_method": false}, "notes_on_the_results": {"notes": ["In 10²¹ V/m², Vzz comes out as −28.2 (asymmetry 0.03) at Np1 and −39.8 (asymmetry 0.46) at Np2. That isn't given as a value, since the f shell may be partly filled, and this calculation can't be relied on for which of its orbitals are filled.", "At Cs, Cl1, Cl2, Cl3 and Cl4, a coarser mesh of k-points may change the gradient by up to a quarter, or by 0.04 × 10²¹ V/m² where it is small.", "The remaining notes are on the crystal's structure and ground state.", "The crystal's relaxation began in space group R-3m with 18 atoms in the primitive cell, and didn't keep that symmetry.", "The magnetic order is undecided, since the lowest states are too close to rank with confidence.", "The electrons with a U may settle in several states, and this is the lowest that a search found in this cell.", "The crystal comes out as a metal with its U, which suits insulators: a U favours moments, and an order of charges or orbitals that would open a gap can be missed.", "Spin–orbit coupling takes the ground state's density of states at the Fermi level from 0.11 to 0.17 per eV per atom."]}, "run_times": {"this_property": ["r²SCAN+U single point with electric field gradients (18 atoms, 288 k-points, spin-polarised): 5.6 min on 16 vCPUs (Intel Xeon).", "r²SCAN+U single point with electric field gradients on a coarser k-mesh as a check (18 atoms, 150 k-points, spin-polarised): 4.4 min on 16 vCPUs (Intel Xeon).", "Together these used 2.7 vCPU-hours."]}}